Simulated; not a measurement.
{"formula": "VAs2", "space_group": "C2/m", "property": "pair of antisites", "of": {"defect": "As and V on each other's sites", "charge": 0}, "method": {"name": "r²SCAN supercell, relaxed in a fixed cell", "program": "dft", "known_error": "It wasn't checked against measurement; in our tests larger cells changed it by up to 0.52 eV, and may change it by more where the two atoms aren't neighbours or leave their sites."}, "notes": ["Two nearby atoms of unlike elements, from among As and V, were exchanged in a supercell of 54 atoms that repeats every 9.4 Å, and all atoms were relaxed in the fixed cell.", "An element's sites are numbered in the order in which the structure lists them."], "structure": {"cell": {"a": 9.031, "b": 3.284, "c": 7.473, "beta": 119.94}, "sites": [["V", "4i", 0.1546, 0, 0.1946], ["As", "4i", 0.1475, 0, 0.5345], ["As", "4i", 0.4038, 0, 0.1039]], "relaxed_in": "r²SCAN", "starting_structure": "a calculated one from the Materials Project"}, "values": {"energy_to_exchange_two_nearby_atoms_eV": 3.97}, "ground_state": {"method": "r²SCAN", "program": "dft", "energy_above_hull_meV_per_atom": 7, "magnetic_order": "none"}, "notes_on_the_results": {"notes": ["The cheapest pair is As1–V (2.53 Å), whose exchange takes 3.97 eV.", "The mean distance to the atoms that were nearest to each site goes from 2.58 to 2.86 Å with V on As1's site (2 V and 4 As, which end at 2.44 to 3.68 Å) and from 2.59 to 2.83 Å with As on V's site (1 V and 7 As, which end at 2.44 to 3.19 Å). Those atoms are each site's nearest before the swap, and needn't be so afterwards. The distances that shorten by 0.4 Å or more, to under 3.6 Å, are 1 As–V from 3.28 to 2.37 Å, 1 As–V from 3.29 to 2.53 Å, 1 As–V from 3.28 to 2.63 Å, 1 V–V from 4.17 to 3.19 Å, 1 As–V from 4.10 to 3.08 Å and 1 V–V from 4.20 to 3.51 Å. In all, 1 As and 1 V move by 0.7 to 1.2 Å.", "The exchanged atoms' moments: V +1.0 μB, against +0.0 on its own site. Each is counted in a sphere whose size follows the atom's shortest bond, so part of a change can come from that. It has a net moment of 0.31 μB.", "A learned potential (PET-OMat) gave DFT its first guesses. It also pushed the atoms around this pair to look for other minima, and the lowest that it reached in that way led DFT to a higher form. Also relaxed: As1–V (2.53 Å) from a pushed guess, 0.43 eV higher; As1–V (2.57 Å), 0.52 eV higher; As2–V (2.60 Å), 1.03 eV higher. That comparison is only on the relaxation's coarser k-points. A further pair was relaxed only with that potential, which puts As2–V (2.65 Å) higher, though it can misrank them."]}, "run_times": {"this_property": ["The learned potential PET-OMat, relaxations of a supercell with an antisite pair (54 atoms, 4 defect positions): 54 s on 16 vCPUs (AMD EPYC).", "r²SCAN relaxation in a fixed cell, 9 runs (54 atoms, 3×3×3 k-mesh): from 65 s (7 steps) to 9.6 min (spin-polarised, 7 steps) on 16 vCPUs, summing to 32 min.", "r²SCAN single point, 6 runs: from 41 s (6 atoms, 1,620 k-points) to 15 min (54 atoms, 3×3×3 k-mesh, spin-polarised) on 16 vCPUs, summing to 30 min.", "r²SCAN single point (6 atoms, 243 k-points): 20 s on 4 vCPUs (Intel Xeon).", "Together these used 17 vCPU-hours.", "Its runs, timed or not, include those on the perfect crystal."]}}